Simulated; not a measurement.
{"formula": "AgAuSn2Se4", "space_group": "Fmm2", "property": "Mössbauer parameters", "of": {"nucleus": "197Au"}, "method": {"name": "r²SCAN+rVV10", "program": "dft", "known_error": "Those of linear gold(I) were 11 to 38% too small, and those of square-planar gold(III) up to 1.9 mm/s off, most of all where the measured one is near zero."}, "notes": ["Spin–orbit coupling is left out, which can move the gradients at and beside Au and Sn. In our tests it moved some heavy elements' by next to nothing, and Bi's in Bi₂Se₃ by over half.", "The line was fitted to shifts from −1.47 to +2.45 mm/s, so one outside that range may be further off."], "values": {"sites": {"Au": {"isomer_shift_mm_per_s": null, "quadrupole_splitting_mm_per_s": -1.82, "Vzz_1e21_V_per_m2": -15.8, "asymmetry": 0.75, "Vzz_axis": "along b"}}}, "structure": {"cell": {"a": 8.162, "b": 9.914, "c": 10.677}, "sites": [["Ag", "4a", 0, 0, 0], ["Au", "4a", 0, 0, 0.4528], ["Sn", "8b", 0.25, 0.25, 0.2281], ["Se", "8c", 0, 0.2463, 0.3927], ["Se", "8d", 0.2369, 0, 0.6414]], "relaxed_in": "r²SCAN+rVV10", "starting_structure": "a calculated one from the Alexandria database"}, "ground_state": {"method": "r²SCAN+rVV10", "program": "dft", "energy_above_hull_meV_per_atom": 172, "magnetic_order": "none"}, "notes_on_the_results": {"notes": ["The parameters are for atoms at rest. Velocities are for the γ ray of 77.3 keV. The splitting has the sign of eQVzz, for the ground level's tabulated quadrupole moment Q of +547 mb (Stone, IAEA, INDC(NDS)-0833, 2021).", "At Au the isomer shift comes out as −1.72 mm/s.", "By Löwdin's projections in the DFT code, Au's d orbitals hold 9.78 electrons, and dxy + dx²−y² − (dxz + dyz)/2 − dz² is +0.10, with z along the axis of Vzz. These counts move charge from anions to cations, so they compare only between sites with like neighbours, and to about 0.03 electron. A positive imbalance makes Vzz more positive, but uneven p orbitals, which aren't counted, often outweigh it.", "The isomer shift is against a source in Pt, from the density at the nucleus by a straight line that is fitted to the measured shifts of 12 sites. It misses those by nearly a fifth of their range, so the shift isn't given as a value."]}, "run_times": {"this_property": ["r²SCAN+rVV10 single point with electric field gradients (8 atoms, 13×13×13 k-mesh): 7.0 min on 4 vCPUs (Intel Xeon).", "r²SCAN+rVV10 single point with electric field gradients on a coarser k-mesh as a check (8 atoms, 10×10×10 k-mesh): 60 s on 4 vCPUs (AMD EPYC).", "r²SCAN+rVV10 single point (8 atoms, 432 k-points): 22 s on 16 vCPUs (AMD EPYC).", "Together these used 38 vCPU-minutes."]}}